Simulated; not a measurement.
{"formula": "AgCrO4", "space_group": "P2_1/c", "property": "refractive index and optical absorption", "method": {"name": "r²SCAN+rVV10 by independent particles, moved to HSE06's gap, without excitons, local fields, phonons or spin–orbit coupling", "program": "dft", "known_error": "We have no test on magnets, and in our tests on 54 other crystals with direct gaps over 1.2 eV, it missed the refractive index measured below the gap by 3% on average."}, "notes": ["The onsets share the error of HSE06's gap. We have no test on such magnets, and in our tests on 44 magnetic insulators of 3d metals HSE06 missed the measured gap by 0.7 eV on average.", "Coordinates of k are in the reciprocal axes of the conventional cell.", "The remaining notes are on the crystal's structure and ground state.", "Without a U, the gap in r²SCAN+rVV10 of a compound with moments on an open d shell can be several times too narrow.", "r²SCAN+rVV10 can choose the wrong magnetic order, or give one to a crystal that really has none."], "caution": "Some of these results are doubtful; see the notes after them.", "values": {"refractive_index_at_long_wavelengths": 2.82, "electronic_permittivity": 8.02, "refractive_index_at_589_nm": 2.14, "refractive_index_at_589_nm_by_polarisation": {"at 9° from c": 1.52, "along b": 2.28, "nearly perpendicular to the bc plane": 2.64}, "birefringence_at_long_wavelengths": 0.628, "birefringence_at_589_nm": 1.122, "abbe_number": null, "onset_of_direct_absorption_at_1_per_μm_eV": 1.67, "onset_above_band_gap_eV": 0.24, "onset_of_direct_absorption_at_10_per_μm_eV": 1.75, "direct_absorption_at_589_nm_per_μm": 43, "efficiency_of_an_ideal_solar_cell_0.5_μm_thick_by_direct_absorption_percent": 25.2}, "structure": {"cell": {"a": 5.48, "b": 8.19, "c": 8.55, "beta": 124.51}, "sites": [["Ag", "4e", 0.0814, -0.0203, 0.3371], ["Cr", "4e", 0.3762, 0.1945, 0.1444], ["O", "4e", 0.2117, 0.0687, 0.9679], ["O", "4e", 0.1853, 0.1259, 0.5861], ["O", "4e", 0.3944, 0.1149, 0.3293], ["O", "4e", 0.2927, 0.7307, 0.2964]], "relaxed_in": "r²SCAN+rVV10", "starting_structure": "a calculated one from the Alexandria database"}, "ground_state": {"method": "r²SCAN+rVV10", "program": "dft", "energy_above_hull_meV_per_atom": 66, "magnetic_order": "antiferromagnetic"}, "notes_on_the_results": {"notes": ["Every transition is moved up by 1.20 eV, which makes the least direct gap 1.56 eV, as in HSE06. The band gap in HSE06 is 1.43 eV, and without phonons nothing is absorbed between the two.", "The transition across r²SCAN+rVV10's least direct gap, at a point near k = (0.34, 0.04, 0.03), is forbidden or nearly so: its Kane energy 2|p|²/m is under 0.01 eV. No transition at that point up to 3.0 eV higher has a mean Kane energy of 1 eV.", "The polarisations' onsets lie close together: their spread, from where one reaches 1 per μm to where all do, is 0.05 eV.", "Up to 9 eV, the mean ε₂, smoothed by 0.1 eV, has peaks of 13 at 1.9 eV, 4.3 at 2.7 eV, 6.6 at 4.1 eV and 7.0 at 6.5 eV.", "Light of 589 nm lies above the direct gap, so the index there is the real part of a complex one, which we haven't tested and which can change fast with the wavelength. The mean index doesn't rise from 656 nm to 486, where it is 3.66 and 2.52, so it has no Abbe number.", "The mean indices, the absorption, its onsets and the efficiency are from n and k averaged over the three principal polarisations, whose permittivities are the eigenvalues of the complex tensor. The electronic permittivity is the mean of those eigenvalues in the static limit, and so needn't be the mean index squared. At 589 nm the three polarisations have indices of 1.52, 2.28 and 2.62, and coefficients 4πk/λ of 94, 22 and 13 per μm. The principal polarisations aren't all linear here, so their indices differ from those of linear ones, which give the birefringence. Where the polarisations differ much, a real film or powder can be far from their mean, depending on its grains' size and orientation. For the first polarisation, ε₁ is negative, and a flat face would reflect 76% of the light, so the coefficient says how fast light dies away inside the crystal, and not how much of a beam is absorbed. Strong transitions at lower photon energies push at least one polarisation's ε₁ near or below zero there. Local fields and those transitions' lifetimes would move and weaken that resonance, so the values at this wavelength are only rough.", "Sunlight (AM1.5G) offers 31.5 mA/cm² above the band gap of 1.43 eV, of which a film 500 nm thick on a mirror, with no reflection at its front, absorbs 24.2 by direct transitions. With only the radiative loss of a perfect absorber with that gap, a film's efficiency would be 25.2%. That is as uncertain as the absorption near the edge.", "The shift exceeds the gap that it corrects, so the strength of the absorption near the edge is uncertain. Where that absorption is strong, the index is uncertain too, even at long wavelengths. In a magnet one shift for all transitions is crude, and those within an ion's own shell, which colour many such crystals, are missing.", "The remaining notes are on the crystal's structure and ground state.", "The crystal's relaxation moved far from the starting structure.", "The crystal's strongest bonds, judged by their lengths, formed layers before its relaxation, and now form a three-dimensional network.", "Another structure of this formula, one from the Materials Project in space group Cmcm, lies 6 meV per atom below the crystal."]}, "run_times": {"this_property": ["HSE06 single point with band energies (24 atoms, 24 k-points, bands at 5 k-points, spin-polarised): 75 s on 16 vCPUs (AMD EPYC).", "r²SCAN+rVV10 single point with independent-particle optics (24 atoms, 120 k-points, 60-point k-mesh for the optics, 204 bands, k·p interpolation between the k-points, spin-polarised): 69 s on 16 vCPUs (AMD EPYC).", "r²SCAN+rVV10 single point with independent-particle optics (24 atoms, 120 k-points, 1 k-point for the optics, 48 empty bands, spin-polarised): 76 s on 16 vCPUs (AMD EPYC).", "Together these used 59 vCPU-minutes."]}}